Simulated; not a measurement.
{"title": "CH₂F₂ breaking its C–F bond, on bare Si₀.₅Ge₀.₅(100), with buckled dimers (p(2×2))", "sort": "an etchant's dissociation", "process": "chemical etching, by neutral molecules or atoms in a vacuum, with no ions, light or solvent", "equation": "the surface + CH₂F₂(g) → CH₂F (on 1 Ge) + F (on 1 Si)", "notation": "A star marks an atom that is bound to the rest of the solid, a dot a dangling bond, and (g) one molecule or atom in the gas.", "surface": "bare Si₀.₅Ge₀.₅(100), with buckled dimers (p(2×2)).", "molecules": ["CH₂F₂, difluoromethane"], "series": [{"series": "A molecule breaks one of its bonds on a bare surface (the surface: bare Si₀.₅Ge₀.₅(100), with buckled dimers (p(2×2)))", "what_changes": "the etchant", "here": "CH₂F₂"}, {"series": "A molecule breaks one of its bonds on a bare surface (the etchant: CH₂F₂)", "what_changes": "the surface and its site", "here": "bare Si₀.₅Ge₀.₅(100), with buckled dimers (p(2×2))"}], "method": {"slab": "The slab was cut from the bulk crystal, with 7 atomic layers and an H-capped back. The lowest 2 layers and their H are held. For this record DFT relaxed all but the 32 held atoms of the slab's 72 (Ge₂₈Si₂₈H₁₆), in a periodic cell of 11.07 by 11.07 Å at 90° (1.22 nm²) that is 25 Å high. The cell's sides and the held atoms' places were set beforehand, with our DFT code, another plane-wave PAW code.", "dft": "Plane-wave PAW DFT in VASP 6.6.1, with a cutoff of 500 eV, a 2×2 mesh of k-points shifted from Γ by 0.5 and 0.5 of a step, Gaussian smearing of 0.01 eV and a dipole correction. Each gas is one molecule in a box, at the same cutoff. The PAW datasets are VASP's C_GW_new, F_GW_new, Ge_GW, Ge_d, H_GW and Si, whose projectors are applied in real space on slabs. Of an element's two, the one with the d shell as valence is for its atoms in the bonds that the search named, those that leave, those bound to N, O or F before the step, and a gas's. Structures were converged on r²SCAN+rVV10's own forces, to 0.03 eV/Å unless a doubt says otherwise, by our optimiser, in which a learned potential only chooses the next point. Each energy is then a single point from a fresh start, with its total moment held at a whole number. Where a closed shell on a slab had orbitals that polarise easily, or a narrow gap, a start with opposed moments was tried too, and a triplet if that won, if the gap was narrow or, in r²SCAN+rVV10, if one atom had filled and empty levels close together. A molecule with a small gap was tried at other total moments. Other methods began from r²SCAN+rVV10's moments, and on a slab kept an open shell's total. The lowest state is given, and that search can miss a lower one. The values in HSE06-D3(BJ), rev-vdW-DF2 and RPBE are such single points on r²SCAN+rVV10's structures, and not those methods' own minima or saddles. RPBE has no dispersion term, so can put a state that dispersion binds, as it does a large adsorbed molecule, far too high. Short launches in RPBE start each run, seed its spins, and print the charges of r²SCAN+rVV10's orbitals, which they then hold still. Their energies and forces, of which VASP can warn, aren't used. HSE06's exact exchange is on VASP's coarser grid (PRECFOCK = Fast), which by an estimate puts about 1% of such cases off by 0.02 to 0.05 eV, or over 10% of a small value.", "search": "Paths were searched with the potential PET-MAD (PET-MAD-S 1.6, learned from r²SCAN without spin), with D3(BJ) added. From 16 choices of reacting atoms it relaxed 108 poses with the bonds half made, tried to climb from 16 of them to saddles, and drove the bonds from 10 other starts, and found 23 paths, repeats included. The choices were of these sorts: with only F drawn to Ge; with only F drawn to Si; with F drawn to Si and C to Ge; with F drawn to Ge and C to Si; with F drawn to Ge and C to Ge. 8 of the lowest paths were then tried in DFT. The record gives one that runs downhill from the gas if there is one, and otherwise the lowest, preferring those without side reactions. Each saddle has a negative curvature in DFT, and was followed down on both sides. A lower path, or another reaction altogether, may exist. Any barrier between the gas and the path's start wasn't searched for in DFT. Beside those counts, a second search from 40 new starts, with another learned potential, offered DFT two further paths. The path that is given came from it. The lowest product was sought from poses of the whole gas, and then by 213 relaxations in another learned potential, with the fragments set down at random sites or as in like cases' products. DFT relaxed 4 of the forms that those searches gave. The times that are listed leave out those searches' runs on the potentials.", "zero_point_terms": "They are harmonic, from the vibrations of 11 atoms at and around the reacting bonds, with all the others held. DFT's are from central differences of 0.03 Å, which soften the turning of an X–H, so that a free H₂'s or HF's reads up to about 200i cm⁻¹. "}, "known_errors": ["This sort of step hasn't been checked against measurements. Where 17 saddles from the same search were set against experiments, mostly for small molecules on silicon and metals, r²SCAN+rVV10's energy from the gas was off by 0.38 eV on average (70% of their mean size), and too low in 16. These checks, and any counts of repeated searches, are from calculations in our DFT code, another code. The quickest 26 of 28 steps that were searched afresh in both codes had the same sort of outcome, though in one a search found only a part of the path. Their r²SCAN+rVV10 barriers and other energies differed by a mean 0.018 eV (under 2%), and by at most 0.05 eV but for two reaction energies (0.13 and 0.28 eV), whose searches probably found different products. The other 2 weren't compared.", "In a random 44 steps with a whole barrier, a harder search from another seed moved that by a mean 0.04 eV (3%), and lowered no highest saddle by over 0.05 eV, but in two it found only a barrier 0.3 or 0.5 eV (5 or 48%) higher. Of eight with a partial or stray path, it lowered one by 1.05 eV (75% of those barriers' mean). Of 11 with no barrier, it gave a saddle in one. ", "Energies are electronic ones, extrapolated to no smearing, with no zero-point, thermal or entropy terms and no spin–orbit coupling. They hold for this slab and coverage, and the slab's size wasn't varied for this case.", "The usual search tries only some starts, at nearby pairs of sites, so for a dissociation it can miss a much easier route, such as an attack from another side or by a farther atom."], "doubts": ["The alloy is one random arrangement, with each layer half Ge and every dimer Si–Ge, whereas Ge gathers at a real face."], "reacting_bonds": {"mechanism_searched": "One C–F bond parts. The halves were drawn towards open atoms of the surface, but are free to end anywhere, or to part further.", "site_and_mechanism": "with F drawn to Ge and C to Si", "bonds_to_break": ["F76–C73"], "pairs_that_the_search_drew_together": ["Ge54–F76", "Si55–C73"]}, "outcome": "One saddle was found on the path. The lowest product found with no other bond of the gas parted is CH₂F (on 1 Si) + F (on 1 Si).", "values": [{"quantity": "barrier", "definition": "The energy of the saddle less that of the path's start.", "eV": {"r²SCAN+rVV10": 0.24, "HSE06-D3(BJ)": 0.47, "rev-vdW-DF2": 0.34, "RPBE": 0.51}, "agreement": "The slab's 3 methods with dispersion span 0.23 eV, or 96% of r²SCAN+rVV10's value.", "zero_point_term_to_add_eV": {"r²SCAN+rVV10": -0.03}}, {"quantity": "saddle's energy from the gas", "definition": "The energy of the saddle less that of the reactants apart. It's negative where the saddle lies below the gas's level.", "eV": {"r²SCAN+rVV10": -0.04, "HSE06-D3(BJ)": 0.21, "rev-vdW-DF2": 0.11, "RPBE": 0.7}, "agreement": "The slab's 3 methods with dispersion disagree on the sign, and span 0.25 eV. RPBE, without dispersion, has the opposite sign to r²SCAN+rVV10.", "zero_point_term_to_add_eV": {"r²SCAN+rVV10": -0.02}}, {"quantity": "reverse barrier", "definition": "The energy of the saddle less that of the path's end.", "eV": {"r²SCAN+rVV10": 2.49, "HSE06-D3(BJ)": 2.57, "rev-vdW-DF2": 2.28, "RPBE": 2.51}, "agreement": "The slab's 3 methods with dispersion span 0.29 eV, or 12% of r²SCAN+rVV10's value.", "zero_point_term_to_add_eV": {"r²SCAN+rVV10": -0.01}}, {"quantity": "largest rise", "definition": "Each method's own largest rise from one state to a later one, between the reactants and the products, among the states that it calculated. In r²SCAN+rVV10 it's from the path's start to the saddle.", "eV": {"r²SCAN+rVV10": 0.24, "HSE06-D3(BJ)": 0.47, "rev-vdW-DF2": 0.34, "RPBE": 0.7}, "agreement": "The slab's 3 methods with dispersion span 0.23 eV, or 96% of r²SCAN+rVV10's value.", "zero_point_term_to_add_eV": {"r²SCAN+rVV10": -0.03}}, {"quantity": "adsorption energy", "definition": "The energy of the path's start less that of the reactants apart. It's negative where the gas binds, before it reacts. Only places near the reacting sites were searched.", "eV": {"r²SCAN+rVV10": -0.29, "HSE06-D3(BJ)": -0.26, "rev-vdW-DF2": -0.23, "RPBE": 0.18}, "agreement": "The slab's 3 methods with dispersion agree on the sign, and span 0.06 eV, or 21% of r²SCAN+rVV10's value. RPBE, without dispersion, has the opposite sign to r²SCAN+rVV10.", "zero_point_term_to_add_eV": {"r²SCAN+rVV10": 0.01}}, {"quantity": "reaction energy", "definition": "The energy of the path's end less that of the reactants apart. It's negative where the step releases energy. The product is the minimum in which this path ends, and may not be the lowest.", "eV": {"r²SCAN+rVV10": -2.53, "HSE06-D3(BJ)": -2.36, "rev-vdW-DF2": -2.18, "RPBE": -1.81}, "agreement": "The slab's 3 methods with dispersion agree on the sign, and span 0.35 eV, or 14% of r²SCAN+rVV10's value. RPBE, without dispersion, has the same sign as r²SCAN+rVV10.", "zero_point_term_to_add_eV": {"r²SCAN+rVV10": -0.01}}, {"quantity": "reaction energy to the lowest product found", "definition": "The energy of the same bond's splitting, to the lowest product of a separate search over sites and conformers, which a learned potential proposed and DFT relaxed. No path to that product was calculated. This case's series take this value. In it C73 is bonded to H74, H75, F77 and Si51; F76 is bonded to Si49.", "eV": {"r²SCAN+rVV10": -2.98, "HSE06-D3(BJ)": -2.77, "rev-vdW-DF2": -2.63, "RPBE": -2.19}, "agreement": "The slab's 3 methods with dispersion agree on the sign, and span 0.35 eV, or 12% of r²SCAN+rVV10's value. RPBE, without dispersion, has the same sign as r²SCAN+rVV10."}], "rate_constants": {"about": "log₁₀ of rates in s⁻¹ over one saddle at one site, by harmonic transition-state theory. Each takes its method's energies, and r²SCAN+rVV10's quantum vibrations of the atoms that the zero-point terms cover, with those under 50 cm⁻¹ raised to that. The spread is that of the methods with dispersion. It isn't the whole error, since tunnelling, other paths, anharmonic motion and the other atoms' entropy are left out. None is given where a barrier is too low for the theory, or from a molecule that the method binds by under 3kT. They haven't been checked against measurements, and aren't rates of growth or etching.", "tables": [{"of": "From the gas over the saddle. It's for a free site and an ideal gas at 1 Torr, and holds while adsorbed molecules mostly desorb again. None is given where they would mostly fill the site.", "rates": [{"celsius": 25, "log10_per_second": {"r²SCAN+rVV10": 1.9, "HSE06-D3(BJ)": -2.4, "rev-vdW-DF2": -0.6, "RPBE": -10.6}, "spread_in_decades": 4.3}, {"celsius": 250, "log10_per_second": {"r²SCAN+rVV10": 1.7, "HSE06-D3(BJ)": -0.7, "rev-vdW-DF2": 0.3, "RPBE": -5.4}, "spread_in_decades": 2.4}, {"celsius": 600, "log10_per_second": {"r²SCAN+rVV10": 1.9, "HSE06-D3(BJ)": 0.4, "rev-vdW-DF2": 1.1, "RPBE": -2.3}, "spread_in_decades": 1.5}]}, {"of": "From the path's start over the saddle. The molecule can desorb instead, so this doesn't rank gases by how readily they react.", "rates": [{"celsius": 25, "log10_per_second": {"r²SCAN+rVV10": 7.9, "HSE06-D3(BJ)": 4.1, "rev-vdW-DF2": 6.3, "RPBE": null}, "spread_in_decades": 3.8}, {"celsius": 250, "log10_per_second": {"r²SCAN+rVV10": 9.4, "HSE06-D3(BJ)": 7.2, "rev-vdW-DF2": 8.5, "RPBE": null}, "spread_in_decades": 2.2}, {"celsius": 600, "log10_per_second": {"r²SCAN+rVV10": 10.2, "HSE06-D3(BJ)": 8.9, "rev-vdW-DF2": null, "RPBE": null}}]}, {"of": "Backwards from the path's end over the saddle. ", "rates": [{"celsius": 25, "log10_per_second": {"r²SCAN+rVV10": -29.7, "HSE06-D3(BJ)": -31.2, "rev-vdW-DF2": -26.2, "RPBE": -30.0}, "spread_in_decades": 5.0}, {"celsius": 250, "log10_per_second": {"r²SCAN+rVV10": -11.6, "HSE06-D3(BJ)": -12.4, "rev-vdW-DF2": -9.6, "RPBE": -11.8}, "spread_in_decades": 2.8}, {"celsius": 600, "log10_per_second": {"r²SCAN+rVV10": -1.9, "HSE06-D3(BJ)": -2.5, "rev-vdW-DF2": -0.8, "RPBE": -2.1}, "spread_in_decades": 1.7}]}]}, "states": {"about": "All of these are r²SCAN+rVV10's, unless a key names another method. An atom's number is its place in the cell, and a bonded neighbour is any atom within about 1.3 times the sum of the covalent radii, which at a saddle can be a mere contact. Energies count from the surface before the step, with any arriving gas far away. An imaginary wavenumber is from DFT's curvature along a direction that the optimiser's model gave, so its size is roughly a lower limit. Stiff vibrations are the harmonic ones above 1300 cm⁻¹, of the atoms around the reacting bonds alone. A slab's gap and edges are those of the whole thin slab at its k-points, surface states and underside included, so they aren't the material's own. Those points omit Γ, so they can overstate even the slab's gap, and serve only to compare states. Where a molecule has no bound empty level, its LUMO is a state of its box. The dipole is the whole cell's, and is positive where its positive end is on top. Bader's charges are left out where their basins were doubtful, and on a slab with covalent bonds between like atoms, where their signs can mislead. Hirshfeld's are on another scale, and are usually several times smaller. ", "in_order": [{"state": "the surface before the step", "is": "a minimum", "bonded_neighbours_Å": {"Ge54": "Si55 2.46, Si43 2.49, Ge46 2.52", "Si55": "Si47 2.32, Si48 2.33, Ge54 2.46"}, "hirshfeld_charges_e": {"Ge54": -0.05, "Si55": 0.09}, "gap_eV": {"r²SCAN+rVV10": 0.57, "HSE06-D3(BJ)": 0.92}, "band_edges_from_the_vacuum_eV": {"r²SCAN+rVV10": {"highest_filled": -5.29, "lowest_empty": -4.72}, "HSE06-D3(BJ)": {"highest_filled": -5.42, "lowest_empty": -4.51}}, "dipole_e_Å": -0.19}, {"state": "the arriving gas", "is": "a molecule of CH₂F₂", "lengths_Å": {"F76–C73": 1.36}, "stiff_vibrations_per_cm": [1437, 1518, 3028, 3103], "bonded_neighbours_Å": {"C73": "H74 1.09, H75 1.09, F76 1.36, F77 1.36", "F76": "C73 1.36"}, "hirshfeld_charges_e": {"C73": 0.13, "F76": -0.12}, "homo_lumo_gap_eV": {"r²SCAN+rVV10": 8.4, "HSE06-D3(BJ)": 9.16}}, {"state": "the path's start", "is": "a minimum", "energy_eV": -0.29, "lengths_Å": {"F76–C73": 1.4, "Ge54–F76": 3.53, "Si55–C73": 3.34}, "stiff_vibrations_per_cm": [1415, 1498, 3025, 3112], "bonded_neighbours_Å": {"Ge54": "Si55 2.47, Si43 2.49, Ge46 2.52", "Si55": "Si47 2.34, Si48 2.34, Ge54 2.47", "C73": "H74 1.09, H75 1.09, F77 1.34, F76 1.40", "F76": "C73 1.40"}, "hirshfeld_charges_e": {"Ge54": -0.04, "Si55": 0.1, "C73": 0.13, "F76": -0.07}, "gap_eV": {"r²SCAN+rVV10": 0.61, "HSE06-D3(BJ)": 0.96}, "dipole_e_Å": -0.27}, {"state": "the saddle", "is": "a saddle", "energy_eV": -0.04, "lengths_Å": {"F76–C73": 1.75, "Ge54–F76": 3.38, "Si55–C73": 3.09}, "imaginary_wavenumber_per_cm": 414, "stiff_vibrations_per_cm": [1484, 3086, 3250], "bonded_neighbours_Å": {"Ge54": "Si43 2.49, Si55 2.51, Ge46 2.51", "Si55": "F76 1.80, Si47 2.36, Si48 2.36, Ge54 2.51", "C73": "H74 1.09, H75 1.09, F77 1.29, F76 1.75", "F76": "C73 1.75, Si55 1.80"}, "hirshfeld_charges_e": {"Ge54": -0.06, "Si55": 0.11, "C73": 0.17, "F76": -0.09}, "gap_eV": {"r²SCAN+rVV10": 0.62, "HSE06-D3(BJ)": 0.99}, "dipole_e_Å": -0.02}, {"state": "the path's end", "is": "a minimum", "energy_eV": -2.53, "lengths_Å": {"F76–C73": 4.49, "Ge54–F76": 3.38, "Si55–C73": 5.57}, "stiff_vibrations_per_cm": [1449, 3035, 3109], "bonded_neighbours_Å": {"Ge54": "Si43 2.48, Si55 2.54, Ge46 2.50", "Si55": "F76 1.62, Si47 2.36, Si48 2.36, Ge54 2.54", "C73": "H75 1.09, H74 1.09, F77 1.39, Ge52 2.00", "F76": "Si55 1.62"}, "hirshfeld_charges_e": {"Ge54": -0.04, "Si55": 0.15, "C73": -0.03, "F76": -0.21}, "gap_eV": {"r²SCAN+rVV10": 0.55, "HSE06-D3(BJ)": 0.85}, "dipole_e_Å": -0.3, "other_bonds_since_the_reactants": "Ge52–C73 and Si55–F76 formed"}]}, "structures": {"about": "Positions in Å of the reacting groups and the atoms that hold them, with the vacuum along +z. The minima and saddles are r²SCAN+rVV10's. The slab is periodic in its plane, so two bonded atoms may be printed a cell apart.", "the path's start": "Si43 4.06 9.74 13.86; Ge46 1.46 7.09 14.03; Si47 -1.40 9.52 13.99; Si48 1.50 12.40 13.85; Ge52 -3.18 14.42 15.54; Ge54 2.42 8.88 15.53; Si55 0.66 10.39 14.69; C73 -0.80 12.17 17.10; H74 -1.72 11.84 16.62; H75 -0.36 13.07 16.66; F76 0.13 11.14 16.98; F77 -1.01 12.36 18.42", "the saddle": "Si43 4.03 9.73 13.88; Ge46 1.45 7.11 14.03; Si47 -1.36 9.53 13.96; Si48 1.50 12.38 13.84; Ge52 -3.17 14.39 15.46; Ge54 2.38 8.88 15.55; Si55 0.57 10.50 14.91; C73 -1.18 12.37 16.64; H74 -1.99 11.81 16.16; H75 -0.62 13.15 16.12; F76 0.04 11.12 16.52; F77 -1.26 12.49 17.92", "the path's end": "Si43 4.01 9.70 13.90; Ge46 1.44 7.12 14.03; Si47 -1.34 9.54 14.00; Si48 1.47 12.35 13.88; Ge52 -3.27 14.43 15.12; Ge54 2.36 8.88 15.55; Si55 0.50 10.55 15.08; C73 -3.07 14.31 17.11; H74 -3.37 13.32 17.46; H75 -2.05 14.54 17.40; F76 0.02 11.11 16.53; F77 -3.92 15.26 17.69"}, "run_times": ["search for the step's paths with the learned potential PET-MAD and D3(BJ) (77 atoms): 1,397 s on 16 vCPUs (Intel Xeon).", "starts for a second search with the learned potential PET-MAD and D3(BJ) (77 atoms): 352 s on 8 vCPUs (AMD EPYC).", "searches for saddles and their ends with a learned potential, and not DFT (77 atoms): 71 s on one shared H100.", "single points on a second search's paths with the learned potential PET-MAD and D3(BJ) (77 atoms): 55 s on 4 vCPUs (AMD EPYC).", "r²SCAN+rVV10 relaxation in VASP, with the learned potential PET-MAD choosing the steps (72 atoms): 555 s on 16 vCPUs (AMD EPYC).", "r²SCAN+rVV10 single point in VASP, after a rough start in RPBE, 12 runs (72 to 77 atoms): 936 to 2,759 s each on 32 vCPUs (AMD EPYC, Intel Xeon).", "r²SCAN+rVV10 relaxation of a molecule in VASP, with the learned potential PET-MAD choosing the steps (5 atoms): 182 s on 8 vCPUs (AMD EPYC).", "r²SCAN+rVV10 single point of a molecule in VASP, after a rough start in RPBE (5 atoms): 83 s on 8 vCPUs (Intel Xeon).", "r²SCAN+rVV10 search for saddles and their ends in VASP, with the learned potential PET-MAD choosing the steps (77 atoms): 9,475 s on 32 vCPUs (AMD EPYC).", "r²SCAN+rVV10 relaxation in VASP, with the learned potential PET-MAD choosing the steps, 9 runs (77 to 79 atoms): 362 to 2,241 s each on 32 vCPUs (AMD EPYC, Intel Xeon).", "rev-vdW-DF2 single point in VASP, after a rough start in RPBE, 5 runs (72 to 77 atoms): 695 to 1,301 s each on 16 vCPUs (AMD EPYC).", "RPBE single point in VASP, after a rough start in RPBE, 5 runs (72 to 77 atoms): 445 to 589 s each on 16 vCPUs (AMD EPYC).", "HSE06-D3(BJ) single point in VASP, after a rough start in RPBE, 5 runs (72 to 77 atoms): 796 to 3,108 s each on 32 vCPUs (AMD EPYC, Intel Xeon).", "rev-vdW-DF2 single point of a molecule in VASP, after a rough start in RPBE (5 atoms): 37 s on 8 vCPUs (AMD EPYC).", "RPBE single point of a molecule in VASP, after a rough start in RPBE (5 atoms): 20 s on 8 vCPUs (AMD EPYC).", "HSE06-D3(BJ) single point of a molecule in VASP, after a rough start in RPBE (5 atoms): 31 s on 8 vCPUs (AMD EPYC).", "r²SCAN+rVV10 force constants by finite differences in VASP, 4 runs (72 to 77 atoms): 3,914 to 6,739 s each on 32 vCPUs (AMD EPYC, Intel Xeon).", "r²SCAN+rVV10 force constants by finite differences in VASP (5 atoms): 788 s on 8 vCPUs (AMD EPYC)."]}